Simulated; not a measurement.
{"formula": "Y2SiO5", "space_group": "C2/c", "property": "the electronic and static permittivities, Born charges and optical vibrations at Γ", "method": {"name": "the dielectric response, starting from the crystal as relaxed in revPBE+D3", "program": "our DFT code", "run_in": "revPBE+D3", "as_run": ["Our DFT code calculated the response to a field and the vibrations at Γ by perturbation theory in revPBE+D3, for the relaxed crystal."], "by_quantity": ["birefringence: revPBE+D3, of the electrons alone, at long wavelengths; in size", "refractive index: revPBE+D3, of the electrons alone, at long wavelengths"], "in_general": "Perturbation theory gives the electronic permittivity and, except in most magnets, the Born charges. Where it can't take the ground state's functional, another stands in. Harmonic vibrations give the ions' part. Against measurements, r²SCAN's electronic permittivity was typically 5% off (HSE06's 2%), at worst 31% high or 66% low, and the top frequency 3%. Across 120 crystals, r²SCAN's static permittivity was typically 4% off below 20, and 21% above. Our DFT code gives the electrons' response and force constants. A repeat uses VASP. Our own scripts take slopes where runs give only forces or Berry phases, impose symmetry and sum rules, find the modes, and apply Gonze and Lee's formulas."}, "notes": ["Our DFT code calculated the response to a field and the vibrations at Γ by perturbation theory in revPBE+D3, for the relaxed crystal."], "structure": {"cell": {"a": 14.432, "b": 6.743, "c": 10.415, "beta": 122.11}, "sites": [["Y", "8f", 0.0363, 0.2446, 0.4647], ["Y", "8f", 0.1413, 0.1254, 0.8349], ["Si", "8f", 0.1814, 0.4093, 0.3087], ["O", "8f", 0.0185, 0.0971, 0.8983], ["O", "8f", 0.0891, 0.4994, 0.142], ["O", "8f", 0.1189, 0.2106, 0.3205], ["O", "8f", 0.2029, 0.1455, 0.6743], ["O", "8f", 0.1991, 0.433, 0.94]], "relaxed_in": "revPBE+D3", "starting_structure": "a measured one from the Crystallography Open Database"}, "values": {"electronic_permittivity": 3.5, "static_permittivity": 11.9, "refractive_index": 1.87, "birefringence": 0.03, "lowest_optical_vibration_at_Γ_in_cm⁻¹": 54, "highest_vibration_at_Γ_without_the_longitudinal_shift_in_cm⁻¹": 968, "highest_vibration_at_Γ_with_the_longitudinal_shift_in_cm⁻¹": 1024}, "notes_on_the_results": {"notes": ["Electronic permittivity ε∞, with the ions held: 3.46 along b, and from 3.46 to 3.57 in the plane of a and c, with a mean of 3.50. Well below the gap and above the vibrations, the mean gives a refractive index of 1.870, and the birefringence is 0.030.", "Born charges in e, as means over directions, with their range over an element's sites: Y +3.73 to +3.78, Si +3.22, O −2.39 to −2.06.", "Static permittivity, with the ions free and the cell held: 12.0 along b, and from 10.8 to 13.0 in the plane of a and c, with a mean of 11.9. Of the 8.43 that the ions add to the mean, 0.85 comes from the vibration at 206 cm⁻¹ (kinetic energy 73% O and 25% Y), 0.80 from that at 296 cm⁻¹ (83% O and 15% Y) and 0.76 from that at 179 cm⁻¹ (50% O, 34% Y and 16% Si). The lowest vibration that adds 0.1 or more is at 54 cm⁻¹ (61% Y and 35% O), and adds 0.38. The polar vibrations' mean frequency, weighted by what each adds and taken over inverse squares, is 173 cm⁻¹.", "Optical vibrations at Γ, without the longitudinal shift, run from 54 to 968 cm⁻¹, and number 93. The lowest one's kinetic energy is 61% Y and 35% O, and the highest one's 60% O and 40% Si. With the field that a long polar wave brings, the highest frequency in any direction is 1024 cm⁻¹."]}, "run_times": {"this_calculation": ["Our DFT code, revPBE+D3 DFPT Γ-point phonons, permittivity and Born charges with their ground state (32 atoms, 30 k-points): 15 min on 16 vCPUs (Intel Xeon)."]}}